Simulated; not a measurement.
{"series": "Guests making the same hops into vacancies of amorphous Ni₅₀Zr₅₀, in which only the guest changes", "guest": "Ir", "host": "amorphous Ni₅₀Zr₅₀", "what": "One Ir atom on a site of Ni or Zr, hopping into a vacancy of that site's element beside it. A real glass needn't diffuse by vacancies, which can close up, above all when it's warm.", "method": "Plane-wave PAW DFT in our DFT code, in neutral cells at the host's own lattice, with a Gaussian smearing of 0.1 eV and no vibrational terms. r²SCAN relaxed the atoms to about 0.025 eV/Å, and ran climbing-image elastic bands to 0.06, at the one k-point (¼, ¼, ¼) and without the program's default test that a top has only one unstable direction. Its energies are single points with a search for lower electronic states, on a shifted 2×2×2 mesh, with a smooth cutoff centred on 570 eV, and are extrapolated to no smearing. PBEsol and RPBE have the same structures, scaled to the host's volume in that functional, with no relaxation or search of their own, so a very low barrier can come out negative. They start from r²SCAN's state, or for a foreign guest from V to Ni afresh, with a moment on it.", "search": "The learned potential PET-MAD-S 1.6 tried 96 random vacancies, each with up to three of its nearest like atoms. 54 stayed open at both ends of a hop with a barrier, and each took its easiest such hop. r²SCAN ran 12 of them for the host's own atom, and these are among those that it confirmed. So they aren't a fair sample of all its sites, and probably favour that atom over a guest. A guest starts from that atom's band. The potential also relaxed three bowed paths for it, and r²SCAN ran the lowest that went another way, if that was about as low. Other neighbours' hops, and the vacancy's way back round the guest, weren't tried.", "definitions": "The substitution energy is that of exchanging a host atom for the guest, with both elements as reservoirs. It and the binding count from any lower state to which the host relaxed once its atom was put back (host_settled_by_eV). A vacancy's formation energy is against its own element too. The binding is positive where the guest makes the vacancy cheaper to form. The barrier is the path's top over its start. The activation over the host's own atom is the guest's barrier, less that atom's on the same hop and less the binding. An element's reference is its crystal, relaxed in each functional: face-centred cubic Ir; face-centred cubic Ni (μB an atom: 0.7 in r²SCAN, 0.6 in PBEsol, 0.7 in RPBE); hexagonal close-packed Zr. A rate is (kT/h) exp(−barrier/kT), with that prefactor assumed, for a guest that is already at the start. It ignores the hop back, and so is no rate of diffusion. Neighbours lie within 0.45 Å of the sum of the two covalent radii. Charges and volumes are Bader's, and are null where the program warned of unstable basins at or beside the guest, and for Be, whose charges proved erratic. Moments are Hirshfeld's, and in a host that is otherwise no magnet a small one on the cell alone may be an artefact. atoms_near lists those within 3.6 Å of the guest, by their x, y and z from it in Å. band is at the one k-point, and gives each image's distance of the guest from its start in Å, and its energy in eV. Of the other bands, an unfinished one was usually stopped as too high, so its top is no saddle, and one to no well ends under 0.05 eV below its top. band's_warnings are the program's own codes. estimated_change_at_a_relaxed_volume_eV comes from the pressures and the bulk modulus, and isn't included in any value.", "lab_check": "This missed its check. In 14 cases in glasses of metals alone, changes between guests in the main method's mean activation over the host's own atom were set against those in measured activation energies of diffusion (Hahn et al., 1987; Dörner and Mehrer, 1991; Sharma et al., 1994; Faupel et al., 2003). They were off by a mean of 0.28 eV, or 99% of their measured size, and 3 of the 6 over 0.3 eV had the right sign. No barrier, binding, substitution energy or vacancy's energy was checked by itself.", "known_errors": "Sites differ, and one guest's barriers in one host scatter by a median 60% of their mean. A missed path leaves a barrier too high. Twice as many bowed paths from another seed moved 48 barriers by a mean of 0.000 eV (0.0% of their mean size). Going from the one k-point to the mesh moved 1309 barriers of voids and vacancies by a mean of 0.05 eV (5% of their mean size), and a 3×3×3 mesh then moved 16 voids' barriers by a mean of 0.02 eV (1% of their mean size). VASP's r²SCAN, on the same structures, differed from 23 barriers by a mean of 0.005 eV (0.5% of their mean size). The test of a top's order left 13 voids' barriers unchanged, 12 of them in metallic glasses. Three more, in trial cells of nitrides, gave no comparison, as the repeat found a lower start. No larger cell was tried.", "the_host": {"cells": "3 periodic cells with no surface, chosen from four or five for a low energy and no strong Bragg peak, though so small a cell can be partly ordered or demixed. Learned potentials quenched them from the melt (NEP89, under 1 GPa, at about 1, 20 and 30 K/ps). The learned PET-MAD-S 1.6 annealed each briefly and kept whichever of 380 or more local disturbances, swaps of unlike atoms among them, lowered it, and r²SCAN relaxed it to about zero stress. Such a glass can still settle further, and a deposited film can be more porous, less pure or crystalline.", "atoms_in_a_cell": {"Ni": 50, "Zr": 50}, "in_r²SCAN_without_spin": {"density_g_cm3": 7.52, "one_cell's_rough_bulk_modulus_GPa": 140, "states_at_the_Fermi_level_per_eV_and_atom": 0.84, "mean_Bader_charges_e": {"Ni": -1.28, "Zr": 1.28}}}, "over_the_hops": {"on_Ni_sites": {"substitution_energy_eV": {"count": 2, "mean": {"r²SCAN": -1.14, "PBEsol": -0.87, "RPBE": -0.97}, "r²SCAN's_range": [-1.23, -1.06], "r²SCAN's_standard_error": 0.09, "methods'_agreement_beyond_0.05_eV": {"on_each_member's_sign": {"agree": 2, "disagree": 0}, "on_each_pair's_order": {"agree": 1, "disagree": 0}}}, "binding_to_the_vacancy_eV": {"count": 2, "mean": {"r²SCAN": 0.1, "PBEsol": 0.04, "RPBE": 0.06}, "r²SCAN's_range": [-0.08, 0.27], "r²SCAN's_standard_error": 0.17, "methods'_agreement_beyond_0.05_eV": {"on_each_member's_sign": {"agree": 2, "disagree": 0}, "on_each_pair's_order": {"agree": 1, "disagree": 0}}}, "barrier_eV": {"count": 2, "mean": {"r²SCAN": 0.38, "PBEsol": 0.39, "RPBE": 0.38}, "r²SCAN's_range": [0.1, 0.67], "r²SCAN's_standard_error": 0.29, "methods'_agreement_beyond_0.05_eV": {"on_each_member's_sign": {"agree": 2, "disagree": 0}, "on_each_pair's_order": {"agree": 1, "disagree": 0}}}, "activation_over_the_host's_own_atom_eV": {"count": 2, "mean": {"r²SCAN": -0.1, "PBEsol": -0.07, "RPBE": -0.07}, "r²SCAN's_range": [-0.35, 0.14], "r²SCAN's_standard_error": 0.25, "methods'_agreement_beyond_0.05_eV": {"on_each_member's_sign": {"agree": 2, "disagree": 0}, "on_each_pair's_order": {"agree": 1, "disagree": 0}}}}, "on_Zr_sites": {"substitution_energy_eV": {"count": 2, "mean": {"r²SCAN": -0.87, "PBEsol": -0.71, "RPBE": -0.72}, "r²SCAN's_range": [-1.15, -0.58], "r²SCAN's_standard_error": 0.28, "methods'_agreement_beyond_0.05_eV": {"on_each_member's_sign": {"agree": 2, "disagree": 0}, "on_each_pair's_order": {"agree": 1, "disagree": 0}}}, "binding_to_the_vacancy_eV": {"count": 1, "mean": {"r²SCAN": -0.23, "PBEsol": -0.24, "RPBE": -0.19}, "methods'_agreement_beyond_0.05_eV": {"on_each_member's_sign": {"agree": 1, "disagree": 0}}}, "barrier_eV": {"count": 1, "mean": {"r²SCAN": 0.79, "PBEsol": 0.87, "RPBE": 0.82}, "methods'_agreement_beyond_0.05_eV": {"on_each_member's_sign": {"agree": 1, "disagree": 0}}}, "activation_over_the_host's_own_atom_eV": {"count": 1, "mean": {"r²SCAN": 0.87, "PBEsol": 0.91, "RPBE": 0.85}, "methods'_agreement_beyond_0.05_eV": {"on_each_member's_sign": {"agree": 1, "disagree": 0}}}}}, "hops": [{"hop": 1, "cell": 1, "between_sites_of": "Ni", "barrier_eV": {"r²SCAN": 0.1, "PBEsol": 0.14, "RPBE": 0.15}, "end_over_start_eV": {"r²SCAN": -0.24, "PBEsol": -0.24, "RPBE": -0.24}, "substitution_energy_eV": {"r²SCAN": -1.06, "PBEsol": -0.78, "RPBE": -0.89}, "binding_to_the_vacancy_eV": {"r²SCAN": 0.27, "PBEsol": 0.23, "RPBE": 0.22}, "activation_over_the_host's_own_atom_eV": {"r²SCAN": -0.35, "PBEsol": -0.33, "RPBE": -0.29}, "barrier_of_the_host's_own_atom_eV": {"r²SCAN": 0.18, "PBEsol": 0.24, "RPBE": 0.22}, "vacancy's_formation_energy_with_no_guest_eV": {"r²SCAN": 1.71, "PBEsol": 1.78, "RPBE": 1.68}, "log10_of_the_hop's_rate_per_s": {"100 °C": {"r²SCAN": 11.6, "PBEsol": 10.9, "RPBE": 10.9, "spread": 0.7}, "400 °C": {"r²SCAN": 12.4, "PBEsol": 12.1, "RPBE": 12.0, "spread": 0.4}}, "in_r²SCAN": {"with_no_vacancy": {"distance_from_the_site_Å": 0.2, "neighbours": {"Ni": {"count": 2, "shortest_Å": 2.6, "mean_Å": 2.66}, "Zr": {"count": 8, "shortest_Å": 2.59, "mean_Å": 2.86}}, "charge_e": -2.15, "volume_Å³": 25.4, "moment_μB": 0.0}, "at_the_start": {"neighbours": {"Ni": {"count": 1, "shortest_Å": 2.75, "mean_Å": 2.75}, "Zr": {"count": 8, "shortest_Å": 2.65, "mean_Å": 2.88}}, "charge_e": -2.3, "volume_Å³": 28.7, "moment_μB": 0.0, "atoms_near": "Zr -1.76 -1.45 -1.35; Zr 0.95 2.48 0.38; Zr 2.52 -0.29 1.01; Ni -1.58 -1.82 1.32; Zr -1.07 0.39 2.52; Zr 0.94 -2.60 -0.33; Zr -0.72 1.51 -2.30; Zr 2.02 -0.11 -2.19; Zr 0.65 -2.28 2.71"}, "at_the_top": {"neighbours": {"Ni": {"count": 1, "shortest_Å": 2.75, "mean_Å": 2.75}, "Zr": {"count": 8, "shortest_Å": 2.63, "mean_Å": 2.93}}, "charge_e": -2.39, "volume_Å³": 29.8, "moment_μB": 0.0, "atoms_near": "Zr -1.45 -1.64 -1.47; Zr 1.38 2.24 0.28; Zr -0.34 1.29 -2.40; Ni -1.21 -2.12 1.27; Zr -0.56 -0.07 2.71; Zr 1.18 -2.62 -0.35; Zr 2.86 -0.49 0.87; Zr -2.25 2.07 1.18; Zr 2.41 -0.33 -2.42"}, "moving_most_across_the_top": "the guest", "at_the_end": {"neighbours": {"Ni": {"count": 1, "shortest_Å": 2.86, "mean_Å": 2.86}, "Zr": {"count": 8, "shortest_Å": 2.63, "mean_Å": 2.8}}, "charge_e": -2.43, "volume_Å³": 27.6, "moment_μB": 0.0}, "jump_Å": 2.19, "neighbours_left_behind": 5, "other_atoms_that_moved_over_1_Å": [], "band": [[0.0, 0.0], [0.1, 0.05], [0.2, 0.07], [0.5, 0.09], [1.0, -0.02], [1.4, -0.08], [1.7, -0.08], [1.9, -0.06], [2.2, -0.19], [2.2, -0.24]], "moved_with_spin": false, "rise_in_the_cell's_pressure_from_start_to_top_GPa": -0.08, "estimated_change_at_a_relaxed_volume_eV": {"barrier": 0.0}}}, {"hop": 2, "cell": 1, "between_sites_of": "Zr", "no_barrier": "Beside this guest, a host atom (Zr) moved into the vacancy, so the guest doesn't make this hop.", "no_binding": "The vacancy didn't stay open beside this guest.", "substitution_energy_eV": {"r²SCAN": -0.58, "PBEsol": -0.43, "RPBE": -0.42}, "barrier_of_the_host's_own_atom_eV": {"r²SCAN": 0.15, "PBEsol": 0.15, "RPBE": 0.18}, "vacancy's_formation_energy_with_no_guest_eV": {"r²SCAN": 2.95, "PBEsol": 3.17, "RPBE": 2.8}, "in_r²SCAN": {"with_no_vacancy": {"distance_from_the_site_Å": 0.1, "neighbours": {"Ni": {"count": 5, "shortest_Å": 2.54, "mean_Å": 2.72}, "Zr": {"count": 8, "shortest_Å": 2.76, "mean_Å": 3.07}}, "charge_e": -1.5, "volume_Å³": 23.2, "moment_μB": 0.0}, "at_the_start": {"neighbours": {"Ni": {"count": 5, "shortest_Å": 2.52, "mean_Å": 2.72}, "Zr": {"count": 7, "shortest_Å": 2.76, "mean_Å": 3.01}}, "charge_e": -1.59, "volume_Å³": 23.7, "moment_μB": 0.0, "atoms_near": "Ni -2.38 0.19 -0.79; Ni 2.32 0.45 0.89; Ni 1.13 2.26 -0.89; Zr 0.42 -0.08 2.73; Zr -1.64 -2.03 0.91; Ni 0.90 -1.85 -1.88; Zr -0.52 0.21 -2.82; Zr 1.93 -2.14 0.52; Ni -1.48 -2.01 -1.77; Zr -1.52 2.63 -0.47; Zr 2.66 0.21 -1.82; Ni -1.45 2.04 2.11; Zr 1.08 2.78 1.64"}}}, {"hop": 3, "cell": 2, "between_sites_of": "Zr", "barrier_eV": {"r²SCAN": 0.79, "PBEsol": 0.87, "RPBE": 0.82}, "end_over_start_eV": {"r²SCAN": 0.03, "PBEsol": 0.14, "RPBE": 0.12}, "substitution_energy_eV": {"r²SCAN": -1.15, "PBEsol": -0.98, "RPBE": -1.02}, "binding_to_the_vacancy_eV": {"r²SCAN": -0.23, "PBEsol": -0.24, "RPBE": -0.19}, "activation_over_the_host's_own_atom_eV": {"r²SCAN": 0.87, "PBEsol": 0.91, "RPBE": 0.85}, "barrier_of_the_host's_own_atom_eV": {"r²SCAN": 0.14, "PBEsol": 0.2, "RPBE": 0.16}, "vacancy's_formation_energy_with_no_guest_eV": {"r²SCAN": 1.67, "PBEsol": 1.68, "RPBE": 1.5}, "log10_of_the_hop's_rate_per_s": {"100 °C": {"r²SCAN": 2.3, "PBEsol": 1.1, "RPBE": 1.8, "spread": 1.2}, "400 °C": {"r²SCAN": 7.2, "PBEsol": 6.6, "RPBE": 7.0, "spread": 0.6}}, "in_r²SCAN": {"with_no_vacancy": {"distance_from_the_site_Å": 0.2, "neighbours": {"Ni": {"count": 6, "shortest_Å": 2.58, "mean_Å": 2.74}, "Zr": {"count": 6, "shortest_Å": 2.7, "mean_Å": 2.9}}, "charge_e": -1.54, "volume_Å³": 22.3, "moment_μB": 0.0}, "at_the_start": {"neighbours": {"Ni": {"count": 6, "shortest_Å": 2.52, "mean_Å": 2.72}, "Zr": {"count": 5, "shortest_Å": 2.69, "mean_Å": 2.86}}, "charge_e": -1.49, "volume_Å³": 22.9, "moment_μB": 0.0, "atoms_near": "Ni 0.57 -1.72 1.75; Ni 0.61 2.08 -1.38; Ni 2.47 0.68 -0.50; Zr -1.77 -0.17 -2.02; Zr 0.59 2.21 1.42; Zr 0.91 -2.29 -1.19; Ni 0.96 -0.07 -2.61; Ni -1.54 -2.42 -0.25; Ni 2.05 0.32 2.07; Zr -2.69 -0.61 1.18; Zr -2.22 2.31 -0.01; Ni -1.81 1.47 2.50"}, "at_the_top": {"neighbours": {"Ni": {"count": 4, "shortest_Å": 2.4, "mean_Å": 2.61}, "Zr": {"count": 6, "shortest_Å": 2.57, "mean_Å": 2.98}}, "charge_e": -1.51, "volume_Å³": 23.1, "moment_μB": 0.0, "cell's_moment_μB": 0.7, "atoms_near": "Ni 1.35 -1.92 -0.50; Ni -1.63 1.70 0.76; Zr 1.07 2.26 -0.59; Zr -2.53 -0.57 -0.57; Ni 2.69 0.35 0.05; Zr -0.32 0.06 -2.79; Ni -0.04 -2.08 1.97; Zr 0.09 1.41 2.64; Ni -1.03 -2.34 -2.02; Ni -2.12 -0.21 2.48; Zr 2.24 -1.01 2.25; Zr -1.85 2.45 -1.66; Ni 2.60 0.19 -2.48"}, "moving_most_across_the_top": "the guest", "at_the_end": {"neighbours": {"Ni": {"count": 4, "shortest_Å": 2.45, "mean_Å": 2.52}, "Zr": {"count": 7, "shortest_Å": 2.72, "mean_Å": 3.0}}, "charge_e": -1.56, "volume_Å³": 22.9, "moment_μB": 0.0}, "jump_Å": 3.36, "neighbours_left_behind": 8, "other_atoms_that_moved_over_1_Å": ["Zr 1.8"], "band": [[0.0, 0.0], [0.4, 0.26], [0.8, 0.51], [1.4, 0.69], [1.9, 0.81], [2.4, 0.77], [2.9, 0.62], [3.1, 0.48], [3.1, 0.33], [3.3, 0.16], [3.4, 0.08]], "other_bands'_tops_eV": ["0.81"], "moved_with_spin": false, "rise_in_the_cell's_pressure_from_start_to_top_GPa": 0.28, "estimated_change_at_a_relaxed_volume_eV": {"barrier": 0.04}}, "notes_on_the_results": {"doubts": ["At the end, a host atom lies over 1 Å from its place in the hop of the host's own atom."]}}, {"hop": 4, "cell": 3, "between_sites_of": "Ni", "barrier_eV": {"r²SCAN": 0.67, "PBEsol": 0.63, "RPBE": 0.61}, "end_over_start_eV": {"r²SCAN": 0.26, "PBEsol": 0.24, "RPBE": 0.24}, "substitution_energy_eV": {"r²SCAN": -1.23, "PBEsol": -0.96, "RPBE": -1.05}, "binding_to_the_vacancy_eV": {"r²SCAN": -0.08, "PBEsol": -0.14, "RPBE": -0.1}, "activation_over_the_host's_own_atom_eV": {"r²SCAN": 0.14, "PBEsol": 0.18, "RPBE": 0.14}, "barrier_of_the_host's_own_atom_eV": {"r²SCAN": 0.6, "PBEsol": 0.59, "RPBE": 0.57}, "vacancy's_formation_energy_with_no_guest_eV": {"r²SCAN": 1.24, "PBEsol": 1.26, "RPBE": 1.25}, "log10_of_the_hop's_rate_per_s": {"100 °C": {"r²SCAN": 3.9, "PBEsol": 4.4, "RPBE": 4.6, "spread": 0.7}, "400 °C": {"r²SCAN": 8.2, "PBEsol": 8.5, "RPBE": 8.5, "spread": 0.3}}, "host_settled_by_eV": {"r²SCAN": 0.12}, "in_r²SCAN": {"with_no_vacancy": {"distance_from_the_site_Å": 0.1, "neighbours": {"Ni": {"count": 2, "shortest_Å": 2.88, "mean_Å": 2.9}, "Zr": {"count": 8, "shortest_Å": 2.66, "mean_Å": 2.8}}, "charge_e": -2.37, "volume_Å³": 26.4, "moment_μB": 0.0}, "at_the_start": {"neighbours": {"Ni": {"count": 1, "shortest_Å": 2.8, "mean_Å": 2.8}, "Zr": {"count": 8, "shortest_Å": 2.64, "mean_Å": 2.8}}, "charge_e": -2.51, "volume_Å³": 28.2, "moment_μB": 0.0, "atoms_near": "Zr -1.79 1.29 1.45; Zr 0.68 -2.36 -1.07; Zr 1.97 1.19 -1.39; Zr -2.39 -0.86 -0.91; Zr 1.88 0.68 1.82; Zr -0.91 -1.96 1.68; Ni 0.36 2.62 0.90; Zr -1.01 2.27 -1.66; Zr -0.07 -0.25 -3.29"}, "at_the_top": {"neighbours": {"Zr": {"count": 7, "shortest_Å": 2.56, "mean_Å": 2.78}}, "charge_e": -2.38, "volume_Å³": 29.0, "moment_μB": 0.0, "atoms_near": "Zr -0.85 -1.07 -2.16; Zr 0.61 2.30 1.06; Zr 0.41 -0.89 2.46; Zr -2.43 -0.82 0.69; Zr 2.39 -0.14 -1.38; Zr 0.26 2.18 -2.06; Zr -0.54 -3.17 0.37; Ni 2.73 0.64 1.90"}, "moving_most_across_the_top": "the guest", "at_the_end": {"neighbours": {"Ni": {"count": 2, "shortest_Å": 3.03, "mean_Å": 3.04}, "Zr": {"count": 8, "shortest_Å": 2.64, "mean_Å": 2.85}}, "charge_e": -2.29, "volume_Å³": 27.0, "moment_μB": 0.0}, "jump_Å": 2.98, "neighbours_left_behind": 5, "other_atoms_that_moved_over_1_Å": [], "band": [[0.0, 0.0], [0.2, 0.04], [0.5, 0.14], [0.9, 0.3], [1.3, 0.38], [1.7, 0.53], [2.1, 0.66], [2.4, 0.6], [2.8, 0.37], [3.0, 0.28]], "moved_with_spin": false, "rise_in_the_cell's_pressure_from_start_to_top_GPa": 0.0, "estimated_change_at_a_relaxed_volume_eV": {"barrier": 0.0}}}], "run_times": ["r²SCAN relaxations and elastic bands in our DFT code, for a hop into a vacancy, 3 runs (99 atoms): 35 to 52 s each on one H200.", "searches for lower electronic states, and single points in r²SCAN, PBEsol and RPBE, in our DFT code, 11 runs (99 to 100 atoms): 1,440 to 6,304 s each on 16 vCPUs (AMD EPYC, Intel Xeon).", "a search for paths on the learned potential PET-MAD-S 1.6, 4 runs (99 atoms): 744 to 1,086 s each on 4 vCPUs (AMD EPYC).", "r²SCAN relaxations and elastic bands in our DFT code, for a hop into a vacancy, 4 runs (99 atoms): 672 to 6,152 s each on 16 vCPUs (AMD EPYC, Intel Xeon).", "searches for lower electronic states, and single points in r²SCAN, PBEsol and RPBE, in our DFT code, 5 runs (99 to 100 atoms): 40 to 162 s each on one H200.", "r²SCAN relaxations in our DFT code, of a guest on the host's site, 4 runs (100 atoms): 216 to 397 s each on 8 vCPUs (AMD EPYC).", "r²SCAN relaxations and elastic bands in our DFT code, for a hop into a vacancy (99 atoms): 28 s on one H100.", "r²SCAN relaxation of an element's crystal in our DFT code, 3 runs (1 to 2 atoms): 9 to 25 s each on 8 vCPUs (AMD EPYC).", "PBEsol relaxation of an element's crystal in our DFT code, 3 runs (1 to 2 atoms): 7 to 16 s each on 8 vCPUs (AMD EPYC, Intel Xeon).", "RPBE relaxation of an element's crystal in our DFT code, 3 runs (1 to 2 atoms): 7 to 18 s each on 8 vCPUs (AMD EPYC)."]}